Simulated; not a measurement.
{"formula": "Fe2Pd5Au2", "space_group": "C2/m", "property": "magnetic moments under pressure", "method": {"name": "r²SCAN, from cells of slightly less and more volume with the shape and atoms relaxed, at 0 K", "program": "dft", "known_error": "In our tests of r²SCAN on three strongly magnetic metals, the net moment's fall with pressure was within 12% of the measured one in two of them, but three times too small in YFe₂, and in 29 crystals whose d ln m/d ln V was 1 or more, another meta-GGA found no magnetic order in half, and typically differed by a factor of two in the rest."}, "notes": ["The values leave out spin–orbit coupling.", "The remaining notes are on the crystal's structure and ground state.", "r²SCAN puts the magnetic metals Cr, Fe and Co too low in energy beside many of their compounds, so one that has been made can seem unstable, most of all where that element is among its competing phases.", "r²SCAN can give a metal moments that are too large, or that the real one lacks, and can choose the wrong order."], "values": {"log_moment_slope_with_log_volume": 0.23, "hydrostatic_bulk_modulus_GPa": 170}, "structure": {"cell": {"a": 11.939, "b": 3.82, "c": 6.249, "beta": 108.32}, "sites": [["Fe", "4i", 0.1242, 0, 0.6831], ["Pd", "2a", 0, 0, 0], ["Pd", "4i", 0.2255, 0, 0.3343], ["Pd", "4i", 0.3344, 0, 0.0063], ["Au", "4i", 0.4461, 0, 0.6617]], "relaxed_in": "r²SCAN", "starting_structure": "a calculated one from the Alexandria database"}, "ground_state": {"method": "r²SCAN", "program": "dft", "energy_above_hull_meV_per_atom": 44, "magnetic_order": "ferromagnetic"}, "notes_on_the_results": {"notes": ["With 2% less and more volume (steps of 0.02 in ln V), and the shape and atoms relaxed, in the same magnetic order, the pressure changes by +3.59 and −3.21 GPa, which is a bulk modulus of 170 GPa. Each 1% of volume changes a by 0.39%, b by 0.29% and c by 0.31%, and the angles too.", "The integral of the spin density's size, which is 1.00 μB per atom, changes by −0.47% when squeezed and by +0.45% when stretched, so d ln m/d ln V is 0.23. The net moment changes by −0.039 and +0.040 μB per formula unit."]}, "run_times": {"this_property": ["r²SCAN relaxation in a fixed cell, 7 runs (9 atoms, 800 k-points, spin-polarised): from 35 s (3 steps) to 1.9 min (4 steps) on 16 vCPUs, summing to 6.8 min."]}}